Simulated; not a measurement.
{"material": "TiCu on GaAs(001)", "family": "metallic compounds on III–V and II–VI semiconductors", "design": {"semiconductor": "GaAs", "face": "(001)", "contact": "TiCu"}, "name": "TiCu on GaAs(001)", "semiconductor": "GaAs", "semiconductor_face": "(001)", "contact": "TiCu", "contact_structure": "relaxed from COD 1524654", "contact_space_group": "P4/nmm", "spin": "none, so any magnetic order is left out", "terminating_element": null, "segregated_element": null, "method": "Periodic cells of alternating semiconductor and contact, each with two interfaces and its own orientation of the contact, which takes the strain. The learned potential PET-MAD chose each cell's endings and arrangement. Our DFT code then relaxed all but the semiconductor's middle in r²SCAN (PAW, 480 eV). A barrier joins r²SCAN's Fermi level to the bulk's HSE06 band edges through the electrostatic potential in that middle, with spin–orbit coupling in the valence edge. It and the interface energy are means of the cell's two interfaces. The interface energy is against the bulk semiconductor and the strained contact, whose strain energy is the learned potential's, at the chemical potentials given, and against the pure element for any added atoms. A relaxation has settled once its forces are under 0.12 eV/Å and the next step promises under 0.03 eV, or once they are under 0.35 eV/Å and two steps have gained under 0.03 eV.", "check_against_measurements": {"summary": "This method failed its comparison with measurements on such contacts. Against 47 published barriers of cleanly laid contacts on III–V crystals, nearly all pure metals and two on an antimony-covered face, it was 0.30 eV off (root mean square), and 0.19 eV too low on average. The difference between two contacts on one crystal was 0.22 eV off, which is worse than the 0.17 eV of predicting none, though the difference between two semiconductors under one metal did beat that. These compounds, the ordered alloys and interface energies are unchecked. So these values are this method's, and aren't known to be a real contact's.", "properties": {}}, "notes": ["arsenic's chemical potential is against its layers as r²SCAN relaxed them, which lie much further apart than in grey arsenic", "every interface is clean and at 0 K; the search lets the outer 3 to 4 Å of each crystal mix, which for a reactive metal can take up most or all of the contact, as that may be only 11 Å thick", "the search is short and can miss the lowest arrangement, and the barriers have no image lowering or band bending", "the k-mesh is shifted to leave out the zone's centre, so states at a band's very edge aren't sampled; a negative barrier means that the Fermi level lies in the band, and its size is rough", "VASP supplied the band edges' small steps from the k-mesh to the true extrema, and the spin–orbit shift"], "caution": "Some of these results are doubtful; see the notes after them.", "electron_barrier_eV": 0.54, "hole_barrier_eV": 0.69, "hse06_band_gap_eV": 1.23, "interface_energy_J_per_m2": -0.25, "values_are": "means over the cells", "cells_without_a_result": 0, "barrier_standard_error_eV": 0.08, "barrier_standard_error_is": "from the 0.14 eV by which such a contact's cells usually scatter", "chemical_potentials_against_the_elements_eV": {"Ga": -0.45, "As": -0.45, "Ti": -0.15, "Cu": -0.15}, "cells": [{"contact_face": "(001)", "contact_strains_percent": [6.9, -6.1], "area_angstrom2": 96.5, "formula": "As56Cu40Ga48Ti60", "electron_barrier_eV": 0.68, "hole_barrier_eV": 0.54, "interface_energy_J_per_m2": -0.33, "rough_electron_barriers_at_the_semiconductors_upper_and_lower_faces_from_the_field_in_its_middle_eV": [0.78, 0.59], "k_mesh": [4, 4, 1], "largest_force_eV_per_angstrom": 0.087, "relaxation_settled": true, "thickest_mixed_layer_angstrom": 2.5, "contact_atoms": 100, "contact_atoms_over_3.6_angstrom_from_the_semiconductors": 53, "structure_from_the_learned_potential": {"lattice_angstrom": [[4.01, 8.019, 0.0], [-8.019, 8.019, 0.0], [3.73, 1.118, 39.186]], "species": ["Cu", "Cu", "Cu", "Cu", "Cu", "Cu", "Cu", "Cu", "Cu", "Cu", "Ti", "Ti", "Ti", "Ti", "Ti", "Ti", "Ti", "Ti", "Ti", "Ti", "As", "As", "As", "As", "Ti", "Ti", "As", "Ti", "As", "Ti", "Ti", "Ti", "Ti", "Ti", "Ti", "Ga", "Ti", "Ga", "Ga", "Ga", "Ga", "Ga", "As", "As", "As", "As", "As", "As", "Ga", "Ga", "Ga", "Ga", "Ga", "Ga", "As", "As", "As", "As", "As", "As", "Ga", "Ga", "Ga", "Ga", "Ga", "Ga", "As", "As", "As", "As", "As", "As", "Ga", "Ga", "Ga", "Ga", "Ga", "Ga", "As", "As", "As", "As", "As", "As", "Ga", "Ga", "Ga", "Ga", "Ga", "Ga", "As", "As", "As", "As", "As", "As", "Ga", "Ga", "Ga", "Ga", "Ga", "Ga", "As", "As", "As", "As", "As", "As", "Ga", "Ga", "Ga", "Ga", "Ga", "Ga", "As", "As", "As", "As", "As", "As", "Ga", "Ga", "Ga", "Ga", "Ga", "Ga", "Ti", "As", "As", "As", "As", "Ti", "Ti", "Ti", "As", "As", "Ti", "Ti", "Ti", "Ti", "Ti", "Ti", "As", "As", "Ti", "Ti", "Ti", "Ti", "Ti", "Ti", "Ti", "Ti", "Ti", "Ti", "Cu", "Cu", "Cu", "Cu", "Cu", "Cu", "Cu", "Cu", "Cu", "Cu", "Cu", "Cu", "Cu", "Cu", "Cu", "Cu", "Cu", "Cu", "Cu", "Cu", "Ti", "Ti", "Ti", "Ti", "Ti", "Ti", "Ti", "Ti", "Ti", "Ti", "Ti", "Ti", "Ti", "Ti", "Ti", "Ti", "Ti", "Ti", "Ti", "Ti", "Cu", "Cu", "Cu", "Cu", "Cu", "Cu", "Cu", "Cu", "Cu", "Cu"], "cartesian_positions_angstrom": [[0.638, 7.124, -15.778], [-2.337, 6.105, -15.765], [-5.614, 8.905, -15.7], [3.229, 7.606, -15.684], [-1.325, 2.98, -15.668], [-2.931, 9.455, -15.632], [-4.951, 5.539, -15.669], [1.417, 3.648, -15.627], [-0.342, 10.006, -15.602], [-3.975, 12.861, -15.582], [-2.759, 14.898, -14.438], [-0.482, 4.981, -14.452], [-2.017, 11.626, -14.338], [-3.322, 4.029, -14.32], [1.669, 9.059, -14.248], [-3.948, 7.531, -14.198], [0.437, 1.599, -14.148], [-1.014, 7.8, -14.037], [1.99, 6.046, -13.86], [-4.812, 10.691, -13.813], [-2.646, 9.544, -13.033], [-3.726, 13.092, -12.929], [1.086, 3.699, -12.811], [-2.4, 5.823, -12.769], [-5.084, 5.63, -12.558], [-1.419, 3.072, -12.534], [-5.905, 8.298, -12.48], [-0.194, 10.294, -12.368], [0.787, 7.864, -12.181], [3.528, 7.721, -12.182], [-0.081, 5.591, -11.698], [-2.389, 11.62, -11.274], [-2.001, 7.9, -11.166], [-5.237, 12.267, -10.999], [-6.871, 9.968, -10.832], [-4.182, 9.754, -10.729], [-3.148, 4.387, -10.699], [-1.87, 1.899, -10.239], [-5.634, 6.002, -10.006], [-0.817, 10.0, -9.826], [1.466, 6.08, -9.636], [-1.197, 6.007, -9.414], [-6.073, 8.126, -8.8], [-5.999, 11.763, -8.623], [-2.017, 11.935, -8.59], [-1.948, 8.137, -8.476], [2.017, 8.125, -8.462], [-2.024, 3.92, -8.406], [-4.137, 8.089, -7.2], [-7.934, 7.991, -7.153], [-4.041, 11.947, -7.102], [0.076, 3.97, -7.086], [-0.053, 12.065, -7.037], [0.049, 8.058, -7.002], [0.02, 1.96, -5.678], [0.019, 5.995, -5.674], [-0.008, 10.062, -5.626], [-4.03, 6.09, -5.717], [-4.013, 9.994, -5.662], [-4.009, 14.005, -5.727], [-6.015, 6.015, -4.253], [-6.015, 10.024, -4.253], [2.005, 6.015, -4.253], [-2.005, 2.005, -4.253], [-2.005, 6.015, -4.253], [-2.005, 10.024, -4.253], [-6.015, 8.019, -2.835], [2.005, 4.01, -2.835], [2.005, 8.019, -2.835], [-2.005, 4.01, -2.835], [-2.005, 8.019, -2.835], [-2.005, 12.029, -2.835], [-4.01, 4.01, -1.418], [-4.01, 8.019, -1.418], [-4.01, 12.029, -1.418], [0.0, 0.0, -1.418], [0.0, 4.01, -1.418], [0.0, 8.019, -1.418], [-4.01, 6.015, 0.0], [-4.01, 10.024, 0.0], [-4.01, 14.034, 0.0], [0.0, 2.005, 0.0], [0.0, 6.015, 0.0], [0.0, 10.024, 0.0], [-2.005, 2.005, 1.418], [-2.005, 6.015, 1.418], [-2.005, 10.024, 1.418], [-6.015, 6.015, 1.418], [-6.015, 10.024, 1.418], [2.005, 6.015, 1.418], [-2.005, 4.01, 2.835], [-2.005, 8.019, 2.835], [-2.005, 12.029, 2.835], [-6.015, 8.019, 2.835], [2.005, 4.01, 2.835], [2.005, 8.019, 2.835], [0.0, 0.0, 4.253], [0.0, 4.01, 4.253], [0.0, 8.019, 4.253], [-4.01, 4.01, 4.253], [-4.01, 8.019, 4.253], [-4.01, 12.029, 4.253], [-0.001, 1.999, 5.703], [-0.049, 6.013, 5.63], [0.022, 10.027, 5.688], [-3.964, 6.001, 5.666], [-4.052, 10.043, 5.686], [-4.011, 14.03, 5.666], [1.932, 6.052, 7.006], [-2.024, 10.084, 7.046], [-5.968, 6.009, 7.042], [-1.976, 5.975, 7.147], [-1.992, 2.013, 7.158], [-6.035, 9.99, 7.176], [-2.085, 8.085, 8.418], [1.998, 4.097, 8.448], [2.027, 7.953, 8.511], [-1.91, 12.075, 8.532], [-5.986, 7.926, 8.557], [-1.866, 3.971, 8.628], [-3.982, 12.68, 9.672], [-0.063, 8.098, 9.732], [-4.011, 15.347, 9.875], [-3.95, 7.524, 9.91], [-3.981, 4.498, 9.987], [1.176, 4.122, 10.782], [-1.542, 3.722, 11.165], [-0.887, 6.314, 11.216], [-4.558, 10.726, 11.252], [0.357, 10.055, 11.277], [0.108, 1.171, 11.556], [-3.325, 6.108, 12.066], [-5.233, 8.36, 12.234], [-4.528, 13.052, 12.538], [2.137, 7.147, 12.611], [-5.96, 5.926, 12.796], [-0.422, 8.261, 13.02], [-0.783, 11.548, 13.102], [-6.55, 10.614, 13.128], [2.212, 9.669, 13.176], [0.34, 5.26, 13.225], [-3.717, 10.663, 13.574], [-3.057, 8.075, 13.692], [-2.334, 4.315, 13.704], [-7.572, 7.749, 14.116], [-4.243, 5.911, 14.878], [-2.829, 12.833, 14.965], [1.458, 7.295, 15.003], [-1.424, 6.477, 15.057], [-5.612, 12.207, 15.059], [-5.148, 8.969, 15.069], [-0.448, 3.25, 15.095], [-1.886, 9.846, 15.179], [0.726, 10.362, 15.22], [2.776, 9.102, 16.247], [-4.581, 14.316, 16.347], [-6.088, 6.914, 16.389], [0.44, 5.313, 16.42], [-6.746, 10.166, 16.477], [-3.919, 10.783, 16.459], [-0.936, 11.903, 16.473], [-3.099, 7.904, 16.505], [-0.337, 8.361, 16.523], [-2.416, 4.523, 16.506], [0.726, 10.454, 17.746], [-1.372, 6.485, 17.725], [-4.111, 5.921, 17.645], [-1.967, 9.861, 17.76], [-5.019, 8.838, 17.742], [-7.65, 8.163, 17.778], [-2.947, 12.844, 17.649], [-5.656, 12.209, 17.665], [-0.616, 3.256, 17.689], [1.544, 7.276, 17.685], [-2.344, 4.541, 19.137], [-0.281, 8.495, 19.157], [-3.091, 7.814, 19.143], [-1.056, 11.823, 19.136], [-3.911, 10.89, 19.129], [-6.729, 10.19, 19.113], [-5.928, 6.852, 19.165], [-4.682, 14.112, 19.114], [0.478, 5.275, 19.108], [2.492, 9.283, 19.122], [0.717, 10.56, 20.869], [-1.28, 6.537, 20.841], [-4.087, 5.837, 20.888], [-2.067, 9.818, 20.826], [-4.955, 8.891, 20.84], [-7.735, 8.159, 20.792], [-2.897, 12.826, 20.889], [-5.7, 12.139, 20.828], [-0.545, 3.267, 20.848], [1.5, 7.244, 20.819], [-2.289, 4.604, 22.291], [-0.283, 8.592, 22.254], [-3.015, 7.89, 22.222], [-0.899, 11.924, 22.362], [-3.97, 10.746, 22.328], [-6.69, 10.224, 22.252], [-6.073, 6.808, 22.257], [-4.646, 14.16, 22.202], [0.442, 5.161, 22.269], [2.419, 9.208, 22.285]]}, "structure_relaxed_in_r2scan": {"lattice_angstrom": [[4.01, 8.019, 0.0], [-8.019, 8.019, 0.0], [3.727, 1.117, 39.202]], "species": ["Cu", "Cu", "Cu", "Cu", "Cu", "Cu", "Cu", "Cu", "Cu", "Cu", "Ti", "Ti", "Ti", "Ti", "Ti", "Ti", "Ti", "Ti", "Ti", "Ti", "As", "As", "As", "As", "Ti", "Ti", "As", "Ti", "As", "Ti", "Ti", "Ti", "Ti", "Ti", "Ti", "Ga", "Ti", "Ga", "Ga", "Ga", "Ga", "Ga", "As", "As", "As", "As", "As", "As", "Ga", "Ga", "Ga", "Ga", "Ga", "Ga", "As", "As", "As", "As", "As", "As", "Ga", "Ga", "Ga", "Ga", "Ga", "Ga", "As", "As", "As", "As", "As", "As", "Ga", "Ga", "Ga", "Ga", "Ga", "Ga", "As", "As", "As", "As", "As", "As", "Ga", "Ga", "Ga", "Ga", "Ga", "Ga", "As", "As", "As", "As", "As", "As", "Ga", "Ga", "Ga", "Ga", "Ga", "Ga", "As", "As", "As", "As", "As", "As", "Ga", "Ga", "Ga", "Ga", "Ga", "Ga", "As", "As", "As", "As", "As", "As", "Ga", "Ga", "Ga", "Ga", "Ga", "Ga", "Ti", "As", "As", "As", "As", "Ti", "Ti", "Ti", "As", "As", "Ti", "Ti", "Ti", "Ti", "Ti", "Ti", "As", "As", "Ti", "Ti", "Ti", "Ti", "Ti", "Ti", "Ti", "Ti", "Ti", "Ti", "Cu", "Cu", "Cu", "Cu", "Cu", "Cu", "Cu", "Cu", "Cu", "Cu", "Cu", "Cu", "Cu", "Cu", "Cu", "Cu", "Cu", "Cu", "Cu", "Cu", "Ti", "Ti", "Ti", "Ti", "Ti", "Ti", "Ti", "Ti", "Ti", "Ti", "Ti", "Ti", "Ti", "Ti", "Ti", "Ti", "Ti", "Ti", "Ti", "Ti", "Cu", "Cu", "Cu", "Cu", "Cu", "Cu", "Cu", "Cu", "Cu", "Cu"], "cartesian_positions_angstrom": [[0.624, 7.091, -15.763], [-2.321, 6.1, -15.766], [-5.61, 8.876, -15.698], [3.247, 7.665, -15.716], [-1.34, 2.969, -15.666], [-2.939, 9.441, -15.629], [-4.976, 5.532, -15.657], [1.438, 3.66, -15.633], [-0.36, 10.024, -15.589], [-3.925, 12.841, -15.597], [-2.795, 14.895, -14.442], [-0.465, 4.98, -14.451], [-2.017, 11.613, -14.314], [-3.301, 4.04, -14.303], [1.656, 9.052, -14.269], [-3.932, 7.515, -14.196], [0.456, 1.622, -14.138], [-1.009, 7.828, -14.022], [2.068, 6.003, -13.913], [-4.796, 10.706, -13.832], [-2.659, 9.528, -13.02], [-3.692, 13.135, -12.851], [1.105, 3.726, -12.82], [-2.378, 5.824, -12.77], [-5.045, 5.646, -12.555], [-1.355, 3.038, -12.53], [-5.886, 8.287, -12.487], [-0.199, 10.27, -12.379], [0.843, 7.847, -12.19], [3.541, 7.716, -12.203], [-0.08, 5.591, -11.656], [-2.386, 11.621, -11.289], [-2.015, 7.864, -11.151], [-5.241, 12.256, -11.01], [-6.83, 9.987, -10.848], [-4.168, 9.713, -10.776], [-3.09, 4.34, -10.723], [-1.891, 1.862, -10.217], [-5.503, 6.015, -10.01], [-0.812, 10.026, -9.84], [1.425, 6.028, -9.565], [-1.216, 5.99, -9.378], [-6.054, 8.114, -8.789], [-6.072, 11.71, -8.601], [-2.064, 11.962, -8.601], [-1.943, 8.15, -8.471], [2.037, 8.099, -8.458], [-2.044, 3.907, -8.377], [-4.14, 8.107, -7.194], [-7.913, 7.978, -7.145], [-4.071, 11.945, -7.127], [0.052, 3.992, -7.06], [-0.09, 12.092, -7.06], [0.06, 8.075, -7.002], [0.014, 1.962, -5.672], [0.01, 6.016, -5.653], [-0.013, 10.084, -5.631], [-4.03, 6.101, -5.709], [-4.014, 10.008, -5.652], [-4.016, 13.993, -5.716], [-6.015, 6.015, -4.253], [-6.015, 10.024, -4.253], [2.005, 6.015, -4.253], [-2.005, 2.005, -4.253], [-2.005, 6.015, -4.253], [-2.005, 10.024, -4.253], [-6.015, 8.019, -2.835], [2.005, 4.01, -2.835], [2.005, 8.019, -2.835], [-2.005, 4.01, -2.835], [-2.005, 8.019, -2.835], [-2.005, 12.029, -2.835], [-4.01, 4.01, -1.418], [-4.01, 8.019, -1.418], [-4.01, 12.029, -1.418], [0.0, 0.0, -1.418], [0.0, 4.01, -1.418], [0.0, 8.019, -1.418], [-4.01, 6.015, 0.0], [-4.01, 10.024, 0.0], [-4.01, 14.034, 0.0], [0.0, 2.005, 0.0], [0.0, 6.015, 0.0], [0.0, 10.024, 0.0], [-2.005, 2.005, 1.418], [-2.005, 6.015, 1.418], [-2.005, 10.024, 1.418], [-6.015, 6.015, 1.418], [-6.015, 10.024, 1.418], [2.005, 6.015, 1.418], [-2.005, 4.01, 2.835], [-2.005, 8.019, 2.835], [-2.005, 12.029, 2.835], [-6.015, 8.019, 2.835], [2.005, 4.01, 2.835], [2.005, 8.019, 2.835], [0.0, 0.0, 4.253], [0.0, 4.01, 4.253], [0.0, 8.019, 4.253], [-4.01, 4.01, 4.253], [-4.01, 8.019, 4.253], [-4.01, 12.029, 4.253], [0.0, 2.002, 5.7], [-0.043, 6.015, 5.624], [0.021, 10.025, 5.687], [-3.956, 6.005, 5.656], [-4.056, 10.041, 5.678], [-4.009, 14.031, 5.664], [1.934, 6.052, 7.004], [-2.029, 10.085, 7.036], [-5.961, 6.017, 7.03], [-1.97, 5.982, 7.138], [-1.992, 2.021, 7.159], [-6.033, 10.004, 7.176], [-2.091, 8.085, 8.41], [2.016, 4.11, 8.455], [2.031, 7.956, 8.509], [-1.88, 12.073, 8.508], [-5.986, 7.94, 8.55], [-1.837, 3.986, 8.62], [-3.939, 12.663, 9.658], [-0.063, 8.086, 9.735], [-4.005, 15.331, 9.89], [-3.941, 7.492, 9.918], [-3.974, 4.517, 9.995], [1.165, 4.113, 10.776], [-1.518, 3.662, 11.158], [-0.913, 6.299, 11.198], [-4.547, 10.692, 11.19], [0.337, 10.046, 11.246], [0.126, 1.091, 11.611], [-3.327, 6.105, 12.069], [-5.261, 8.332, 12.216], [-4.576, 13.045, 12.49], [2.106, 7.142, 12.613], [-5.977, 5.888, 12.77], [-0.418, 8.262, 13.037], [-0.74, 11.531, 13.074], [-6.539, 10.653, 13.088], [2.173, 9.667, 13.174], [0.33, 5.262, 13.212], [-3.72, 10.685, 13.517], [-3.076, 8.087, 13.666], [-2.319, 4.307, 13.679], [-7.6, 7.655, 14.066], [-4.23, 5.896, 14.85], [-2.837, 12.837, 14.971], [1.474, 7.291, 15.016], [-1.45, 6.468, 15.051], [-5.599, 12.252, 15.001], [-5.154, 8.965, 15.049], [-0.449, 3.256, 15.077], [-1.902, 9.811, 15.164], [0.751, 10.412, 15.229], [2.789, 9.097, 16.239], [-4.578, 14.322, 16.373], [-6.067, 6.911, 16.386], [0.448, 5.318, 16.408], [-6.719, 10.214, 16.476], [-3.92, 10.808, 16.426], [-0.958, 11.886, 16.461], [-3.14, 7.877, 16.487], [-0.322, 8.371, 16.51], [-2.392, 4.532, 16.512], [0.719, 10.462, 17.755], [-1.358, 6.502, 17.728], [-4.116, 5.887, 17.637], [-2.01, 9.821, 17.75], [-5.001, 8.878, 17.741], [-7.631, 8.195, 17.753], [-2.935, 12.849, 17.655], [-5.66, 12.209, 17.663], [-0.607, 3.255, 17.694], [1.546, 7.272, 17.697], [-2.337, 4.548, 19.151], [-0.277, 8.493, 19.163], [-3.101, 7.8, 19.152], [-1.069, 11.804, 19.144], [-3.908, 10.904, 19.135], [-6.726, 10.206, 19.137], [-5.928, 6.867, 19.159], [-4.675, 14.124, 19.128], [0.48, 5.283, 19.12], [2.496, 9.282, 19.121], [0.714, 10.553, 20.864], [-1.287, 6.536, 20.845], [-4.101, 5.815, 20.871], [-2.068, 9.808, 20.833], [-4.954, 8.913, 20.835], [-7.721, 8.161, 20.803], [-2.884, 12.841, 20.88], [-5.702, 12.134, 20.842], [-0.545, 3.277, 20.847], [1.502, 7.26, 20.819], [-2.302, 4.598, 22.306], [-0.281, 8.577, 22.269], [-3.036, 7.863, 22.223], [-0.909, 11.903, 22.383], [-3.945, 10.787, 22.344], [-6.73, 10.207, 22.257], [-6.038, 6.819, 22.307], [-4.65, 14.149, 22.209], [0.447, 5.184, 22.288], [2.432, 9.213, 22.317]]}}, {"contact_face": "(001)", "contact_strains_percent": [2.2, 2.2], "area_angstrom2": 80.4, "formula": "As47Cu32Ga40Ti49", "electron_barrier_eV": 0.46, "hole_barrier_eV": 0.77, "interface_energy_J_per_m2": -0.18, "k_mesh": [4, 4, 1], "largest_force_eV_per_angstrom": 0.103, "relaxation_settled": true, "thickest_mixed_layer_angstrom": 2.5, "contact_atoms": 81, "contact_atoms_over_3.6_angstrom_from_the_semiconductors": 49, "structure_from_the_learned_potential": {"lattice_angstrom": [[4.01, 8.019, 0.0], [-8.019, 4.01, 0.0], [2.511, 1.423, 39.047]], "species": ["Cu", "Cu", "Cu", "Cu", "Cu", "Cu", "Cu", "Cu", "Ti", "Ti", "Ti", "Ti", "Ti", "Ti", "Ti", "Ti", "As", "Ti", "Ti", "Ti", "Ti", "Ti", "Ti", "Ti", "As", "As", "As", "As", "As", "Ti", "Ga", "Ga", "Ga", "Ga", "Ga", "As", "As", "As", "As", "As", "Ga", "Ga", "Ga", "Ga", "Ga", "As", "As", "As", "As", "As", "Ga", "Ga", "Ga", "Ga", "Ga", "As", "As", "As", "As", "As", "Ga", "Ga", "Ga", "Ga", "Ga", "As", "As", "As", "As", "As", "Ga", "Ga", "Ga", "Ga", "Ga", "As", "As", "As", "As", "As", "Ga", "Ga", "Ga", "Ga", "Ga", "As", "As", "As", "As", "As", "Ga", "Ga", "Ga", "Ga", "Ga", "As", "As", "As", "As", "As", "Ga", "Ga", "Ga", "Ga", "Ga", "Ti", "As", "As", "As", "As", "As", "As", "Ti", "Ti", "Ti", "Ti", "Ti", "Ti", "Ti", "Ti", "Ti", "Ti", "Ti", "Ti", "Ti", "Ti", "Ti", "Ti", "Cu", "Cu", "Cu", "Cu", "Cu", "Cu", "Cu", "Cu", "Cu", "Cu", "Cu", "Cu", "Cu", "Cu", "Cu", "Cu", "Ti", "Ti", "Ti", "Ti", "Ti", "Ti", "Ti", "Ti", "Ti", "Ti", "Ti", "Ti", "Ti", "Ti", "Ti", "Ti", "Cu", "Cu", "Cu", "Cu", "Cu", "Cu", "Cu", "Cu"], "cartesian_positions_angstrom": [[0.18, 7.639, -16.097], [-1.59, 3.503, -15.979], [-4.609, 2.544, -15.967], [-2.608, 6.503, -15.958], [-3.904, 9.612, -15.945], [1.435, 4.464, -15.924], [-0.604, 0.437, -15.915], [-5.616, 5.457, -15.891], [-1.876, 8.666, -14.76], [-0.604, 5.497, -14.695], [-2.617, 1.531, -14.69], [2.23, 6.562, -14.509], [-3.595, 4.495, -14.517], [0.414, 2.453, -14.503], [-6.645, 3.475, -14.492], [-4.624, 7.478, -14.485], [0.022, 7.72, -13.355], [-1.579, 3.504, -13.055], [-3.722, 9.532, -12.867], [1.293, 4.519, -12.864], [-0.78, 0.551, -12.776], [-2.355, 6.577, -12.782], [-5.595, 5.479, -12.713], [-0.49, 10.261, -12.657], [-6.646, 3.429, -11.828], [-3.467, 4.47, -11.817], [-4.489, 7.51, -11.771], [2.238, 6.552, -11.703], [0.23, 2.57, -11.63], [0.194, 7.892, -10.707], [-2.46, 2.184, -10.377], [-1.482, 5.967, -10.059], [-5.894, 6.007, -9.981], [-1.411, 10.035, -9.954], [1.217, 5.889, -9.447], [-1.995, 3.977, -8.645], [-1.917, 8.016, -8.566], [1.888, 8.119, -8.52], [-5.928, 3.986, -8.533], [-6.028, 7.902, -8.422], [-4.002, 11.999, -7.192], [-3.948, 4.051, -7.106], [-0.076, 3.909, -7.073], [-3.962, 8.045, -7.11], [-0.024, 8.066, -6.997], [-4.006, 2.063, -5.645], [-3.985, 6.041, -5.687], [-4.006, 10.038, -5.706], [-0.014, 1.929, -5.677], [-0.012, 5.979, -5.687], [2.005, 6.015, -4.253], [-2.005, 2.005, -4.253], [-2.005, 6.015, -4.253], [-2.005, 10.024, -4.253], [-6.015, 6.015, -4.253], [2.005, 8.019, -2.835], [-2.005, 4.01, -2.835], [-2.005, 8.019, -2.835], [-6.015, 4.01, -2.835], [2.005, 4.01, -2.835], [-4.01, 8.019, -1.418], [4.01, 8.019, -1.418], [0.0, 4.01, -1.418], [0.0, 8.019, -1.418], [-4.01, 4.01, -1.418], [-4.01, 10.024, 0.0], [0.0, 2.005, 0.0], [0.0, 6.015, 0.0], [-4.01, 2.005, 0.0], [-4.01, 6.015, 0.0], [-2.005, 6.015, 1.418], [-2.005, 10.024, 1.418], [-6.015, 6.015, 1.418], [2.005, 6.015, 1.418], [-2.005, 2.005, 1.418], [-2.005, 8.019, 2.835], [-6.015, 4.01, 2.835], [2.005, 4.01, 2.835], [2.005, 8.019, 2.835], [-2.005, 4.01, 2.835], [0.0, 4.01, 4.253], [0.0, 8.019, 4.253], [-4.01, 4.01, 4.253], [-4.01, 8.019, 4.253], [0.0, 0.0, 4.253], [-0.032, 5.994, 5.701], [-3.99, 2.029, 5.696], [-4.052, 5.99, 5.672], [-3.953, 10.035, 5.623], [0.008, 2.013, 5.715], [2.076, 5.984, 6.984], [-1.992, 10.102, 7.092], [-1.993, 2.087, 7.139], [-2.094, 5.984, 7.121], [-6.013, 5.98, 7.154], [1.976, 7.998, 8.375], [-2.045, 8.069, 8.431], [-5.937, 8.033, 8.484], [-6.069, 3.982, 8.695], [-2.176, 4.013, 8.709], [0.046, 4.89, 9.448], [-0.032, 7.319, 9.518], [3.801, 7.901, 9.932], [-3.939, 8.091, 9.938], [-4.427, 3.787, 10.549], [-1.896, 4.068, 11.398], [-4.077, 9.982, 11.588], [-1.228, 1.273, 11.816], [-3.068, 6.59, 11.834], [-0.21, 8.099, 11.876], [0.693, 4.864, 11.918], [-6.105, 5.805, 11.967], [1.845, 6.995, 12.851], [-5.126, 7.887, 12.861], [-3.301, 2.105, 13.013], [-7.167, 3.888, 13.024], [-2.178, 8.998, 13.033], [-4.166, 4.718, 13.11], [-1.101, 6.017, 13.18], [-0.057, 2.907, 13.197], [-1.208, 0.947, 14.644], [-4.206, 9.935, 14.641], [-3.173, 6.906, 14.657], [-0.124, 8.015, 14.668], [0.933, 4.966, 14.696], [-6.107, 5.882, 14.706], [-2.097, 3.945, 14.77], [-5.267, 2.889, 14.85], [1.867, 6.988, 16.066], [-5.123, 7.91, 16.07], [-1.092, 6.01, 16.079], [-0.069, 2.904, 16.084], [-2.222, 8.853, 16.086], [-7.308, 3.961, 16.088], [-3.188, 2.006, 16.099], [-4.122, 4.863, 16.113], [-4.173, 9.929, 17.335], [-3.152, 6.861, 17.353], [-0.134, 8.001, 17.344], [0.896, 4.939, 17.337], [-6.119, 5.89, 17.358], [-5.277, 2.924, 17.396], [-2.078, 3.963, 17.375], [-1.23, 0.998, 17.351], [1.859, 6.95, 18.72], [-5.135, 7.906, 18.739], [-2.176, 8.909, 18.746], [-1.113, 5.95, 18.743], [-0.112, 2.935, 18.739], [-7.234, 3.949, 18.74], [-4.151, 4.902, 18.766], [-3.209, 1.986, 18.743], [-4.153, 9.919, 20.442], [-3.135, 6.906, 20.462], [-0.132, 7.95, 20.428], [0.899, 4.934, 20.425], [-6.146, 5.913, 20.452], [-5.269, 2.952, 20.446], [-2.12, 3.949, 20.438], [-1.218, 0.975, 20.397], [1.914, 6.933, 21.789], [-5.118, 7.897, 21.861], [-2.111, 8.892, 21.857], [-1.088, 5.948, 21.839], [-0.084, 2.933, 21.793], [-7.339, 3.992, 21.844], [-4.129, 4.88, 21.861], [-3.307, 2.032, 21.765]]}, "structure_relaxed_in_r2scan": {"lattice_angstrom": [[4.01, 8.019, 0.0], [-8.019, 4.01, 0.0], [2.519, 1.447, 39.041]], "species": ["Cu", "Cu", "Cu", "Cu", "Cu", "Cu", "Cu", "Cu", "Ti", "Ti", "Ti", "Ti", "Ti", "Ti", "Ti", "Ti", "As", "Ti", "Ti", "Ti", "Ti", "Ti", "Ti", "Ti", "As", "As", "As", "As", "As", "Ti", "Ga", "Ga", "Ga", "Ga", "Ga", "As", "As", "As", "As", "As", "Ga", "Ga", "Ga", "Ga", "Ga", "As", "As", "As", "As", "As", "Ga", "Ga", "Ga", "Ga", "Ga", "As", "As", "As", "As", "As", "Ga", "Ga", "Ga", "Ga", "Ga", "As", "As", "As", "As", "As", "Ga", "Ga", "Ga", "Ga", "Ga", "As", "As", "As", "As", "As", "Ga", "Ga", "Ga", "Ga", "Ga", "As", "As", "As", "As", "As", "Ga", "Ga", "Ga", "Ga", "Ga", "As", "As", "As", "As", "As", "Ga", "Ga", "Ga", "Ga", "Ga", "Ti", "As", "As", "As", "As", "As", "As", "Ti", "Ti", "Ti", "Ti", "Ti", "Ti", "Ti", "Ti", "Ti", "Ti", "Ti", "Ti", "Ti", "Ti", "Ti", "Ti", "Cu", "Cu", "Cu", "Cu", "Cu", "Cu", "Cu", "Cu", "Cu", "Cu", "Cu", "Cu", "Cu", "Cu", "Cu", "Cu", "Ti", "Ti", "Ti", "Ti", "Ti", "Ti", "Ti", "Ti", "Ti", "Ti", "Ti", "Ti", "Ti", "Ti", "Ti", "Ti", "Cu", "Cu", "Cu", "Cu", "Cu", "Cu", "Cu", "Cu"], "cartesian_positions_angstrom": [[0.218, 7.58, -16.091], [-1.65, 3.485, -15.945], [-4.634, 2.512, -15.942], [-2.637, 6.466, -15.931], [-3.854, 9.572, -15.928], [1.433, 4.444, -15.906], [-0.6, 0.443, -15.906], [-5.656, 5.466, -15.865], [-1.856, 8.62, -14.72], [-0.61, 5.461, -14.695], [-2.628, 1.487, -14.677], [2.263, 6.546, -14.508], [-3.636, 4.455, -14.492], [0.378, 2.452, -14.483], [-6.652, 3.46, -14.468], [-4.641, 7.463, -14.457], [0.057, 7.654, -13.342], [-1.61, 3.471, -12.951], [-3.709, 9.512, -12.811], [1.266, 4.533, -12.861], [-0.793, 0.56, -12.745], [-2.346, 6.535, -12.781], [-5.609, 5.496, -12.742], [-0.52, 10.253, -12.687], [-6.645, 3.448, -11.803], [-3.505, 4.469, -11.789], [-4.444, 7.464, -11.695], [2.242, 6.54, -11.695], [0.253, 2.592, -11.574], [0.114, 7.864, -10.805], [-2.513, 2.147, -10.354], [-1.5, 5.934, -10.087], [-5.918, 6.089, -9.944], [-1.425, 10.057, -9.986], [1.23, 5.96, -9.447], [-1.989, 3.966, -8.634], [-1.929, 8.04, -8.581], [1.916, 8.165, -8.503], [-5.914, 4.011, -8.541], [-6.04, 7.969, -8.387], [-3.988, 12.009, -7.192], [-3.938, 4.07, -7.106], [-0.079, 3.917, -7.052], [-3.951, 8.062, -7.11], [-0.028, 8.083, -7.02], [-4.007, 2.074, -5.643], [-3.986, 6.054, -5.68], [-4.001, 10.049, -5.695], [-0.008, 1.931, -5.663], [-0.016, 5.995, -5.682], [2.005, 6.015, -4.253], [-2.005, 2.005, -4.253], [-2.005, 6.015, -4.253], [-2.005, 10.024, -4.253], [-6.015, 6.015, -4.253], [2.005, 8.019, -2.835], [-2.005, 4.01, -2.835], [-2.005, 8.019, -2.835], [-6.015, 4.01, -2.835], [2.005, 4.01, -2.835], [-4.01, 8.019, -1.418], [4.01, 8.019, -1.418], [0.0, 4.01, -1.418], [0.0, 8.019, -1.418], [-4.01, 4.01, -1.418], [-4.01, 10.024, 0.0], [0.0, 2.005, 0.0], [0.0, 6.015, 0.0], [-4.01, 2.005, 0.0], [-4.01, 6.015, 0.0], [-2.005, 6.015, 1.418], [-2.005, 10.024, 1.418], [-6.015, 6.015, 1.418], [2.005, 6.015, 1.418], [-2.005, 2.005, 1.418], [-2.005, 8.019, 2.835], [-6.015, 4.01, 2.835], [2.005, 4.01, 2.835], [2.005, 8.019, 2.835], [-2.005, 4.01, 2.835], [0.0, 4.01, 4.253], [0.0, 8.019, 4.253], [-4.01, 4.01, 4.253], [-4.01, 8.019, 4.253], [0.0, 0.0, 4.253], [-0.033, 5.994, 5.693], [-3.987, 2.027, 5.686], [-4.055, 5.99, 5.666], [-3.949, 10.037, 5.622], [0.011, 2.007, 5.701], [2.077, 5.981, 6.985], [-1.988, 10.112, 7.096], [-1.988, 2.077, 7.133], [-2.098, 5.962, 7.122], [-6.015, 5.964, 7.156], [1.984, 7.993, 8.369], [-2.05, 8.069, 8.4], [-5.932, 8.017, 8.481], [-6.051, 3.989, 8.705], [-2.182, 3.996, 8.681], [0.052, 4.877, 9.457], [-0.042, 7.326, 9.515], [3.815, 7.944, 9.943], [-3.922, 8.053, 9.939], [-4.384, 3.749, 10.575], [-1.839, 4.078, 11.388], [-4.068, 9.986, 11.553], [-1.238, 1.307, 11.771], [-3.075, 6.552, 11.766], [-0.196, 8.086, 11.853], [0.679, 4.898, 11.904], [-6.112, 5.819, 11.946], [1.848, 7.004, 12.833], [-5.149, 7.897, 12.858], [-3.322, 2.127, 12.985], [-7.121, 3.882, 13.015], [-2.157, 9.02, 12.997], [-4.181, 4.723, 13.118], [-1.123, 6.036, 13.185], [-0.064, 2.927, 13.194], [-1.193, 0.919, 14.635], [-4.191, 9.941, 14.622], [-3.196, 6.959, 14.654], [-0.122, 8.008, 14.676], [0.921, 4.978, 14.703], [-6.129, 5.901, 14.708], [-2.131, 3.939, 14.737], [-5.232, 2.894, 14.853], [1.88, 6.973, 16.067], [-5.154, 7.937, 16.073], [-1.142, 5.996, 16.059], [-0.108, 2.909, 16.063], [-2.196, 8.879, 16.079], [-7.268, 3.954, 16.074], [-3.16, 1.976, 16.101], [-4.13, 4.908, 16.101], [-4.146, 9.937, 17.322], [-3.173, 6.909, 17.346], [-0.134, 7.969, 17.344], [0.842, 4.945, 17.338], [-6.139, 5.91, 17.357], [-5.226, 2.936, 17.407], [-2.104, 3.95, 17.374], [-1.196, 0.973, 17.345], [1.863, 6.936, 18.739], [-5.16, 7.936, 18.753], [-2.163, 8.92, 18.76], [-1.157, 5.957, 18.757], [-0.127, 2.934, 18.75], [-7.206, 3.947, 18.749], [-4.149, 4.932, 18.776], [-3.187, 1.96, 18.763], [-4.144, 9.93, 20.428], [-3.164, 6.937, 20.455], [-0.139, 7.934, 20.421], [0.86, 4.943, 20.41], [-6.147, 5.93, 20.436], [-5.23, 2.948, 20.428], [-2.133, 3.945, 20.429], [-1.185, 0.948, 20.383], [1.894, 6.912, 21.784], [-5.159, 7.94, 21.871], [-2.107, 8.907, 21.87], [-1.136, 5.951, 21.849], [-0.1, 2.933, 21.788], [-7.278, 3.981, 21.848], [-4.129, 4.897, 21.868], [-3.262, 1.99, 21.769]]}}, {"contact_face": "(001)", "contact_strains_percent": [-3.6, -3.6], "area_angstrom2": 80.4, "formula": "As45Cu36Ga40Ti50", "electron_barrier_eV": 0.48, "hole_barrier_eV": 0.75, "interface_energy_J_per_m2": -0.24, "k_mesh": [4, 4, 1], "largest_force_eV_per_angstrom": 0.084, "relaxation_settled": true, "thickest_mixed_layer_angstrom": 2.3, "contact_atoms": 86, "contact_atoms_over_3.6_angstrom_from_the_semiconductors": 46, "structure_from_the_learned_potential": {"lattice_angstrom": [[4.01, 8.019, 0.0], [-8.019, 4.01, 0.0], [-3.418, 0.943, 38.653]], "species": ["Ti", "Ti", "Ti", "Ti", "Ti", "Ti", "Ti", "Ti", "Ti", "As", "As", "As", "As", "Ti", "Ti", "Ti", "As", "Ti", "Ti", "Ti", "Ga", "Ti", "Ga", "Ga", "Ga", "Ga", "As", "As", "As", "As", "As", "Ga", "Ga", "Ga", "Ga", "Ga", "As", "As", "As", "As", "As", "Ga", "Ga", "Ga", "Ga", "Ga", "As", "As", "As", "As", "As", "Ga", "Ga", "Ga", "Ga", "Ga", "As", "As", "As", "As", "As", "Ga", "Ga", "Ga", "Ga", "Ga", "As", "As", "As", "As", "As", "Ga", "Ga", "Ga", "Ga", "Ga", "As", "As", "As", "As", "As", "Ga", "Ga", "Ga", "Ga", "Ga", "As", "As", "As", "As", "As", "Ga", "Ga", "Ga", "Ga", "Ga", "Ti", "Ti", "Ti", "Ti", "As", "Ti", "As", "Ti", "Ti", "As", "As", "As", "Ti", "Ti", "Ti", "Ti", "Ti", "Ti", "Ti", "Ti", "Ti", "Cu", "Cu", "Cu", "Cu", "Cu", "Cu", "Cu", "Cu", "Cu", "Cu", "Cu", "Cu", "Cu", "Cu", "Cu", "Cu", "Cu", "Cu", "Ti", "Ti", "Ti", "Ti", "Ti", "Ti", "Ti", "Ti", "Ti", "Ti", "Ti", "Ti", "Ti", "Ti", "Ti", "Ti", "Ti", "Ti", "Cu", "Cu", "Cu", "Cu", "Cu", "Cu", "Cu", "Cu", "Cu", "Cu", "Cu", "Cu", "Cu", "Cu", "Cu", "Cu", "Cu", "Cu"], "cartesian_positions_angstrom": [[-3.682, 11.779, -14.271], [-6.658, 6.29, -14.134], [-5.43, 8.858, -14.076], [-2.743, 7.716, -14.011], [-4.056, 5.033, -13.969], [1.259, 9.045, -13.929], [-1.24, 10.322, -13.889], [-1.592, 3.684, -13.508], [-0.04, 6.272, -13.547], [2.413, 7.083, -12.822], [-6.014, 4.339, -12.336], [0.759, 3.988, -12.3], [-2.327, 5.895, -12.171], [-0.426, 1.476, -12.101], [-3.487, 9.763, -12.138], [-4.758, 6.952, -12.002], [-3.168, 2.212, -11.715], [-1.188, 8.281, -11.766], [-3.94, 4.55, -10.668], [1.349, 7.808, -10.701], [2.298, 5.311, -10.514], [-0.508, 5.262, -10.424], [-6.469, 6.038, -9.992], [-1.861, 10.284, -10.141], [-3.408, 7.651, -9.765], [-1.246, 1.951, -9.665], [-0.843, 7.522, -9.28], [-2.07, 4.055, -8.658], [-5.826, 4.043, -8.514], [1.621, 3.953, -8.476], [2.256, 7.875, -8.391], [-4.116, 8.035, -7.37], [0.208, 8.026, -7.086], [-3.927, 4.059, -7.011], [-7.837, 3.98, -7.009], [-0.209, 4.082, -6.981], [-4.001, 2.004, -5.694], [-4.003, 6.112, -5.719], [-3.978, 9.94, -5.721], [-0.004, 2.013, -5.657], [-0.026, 6.072, -5.635], [2.005, 6.015, -4.253], [-2.005, 2.005, -4.253], [-2.005, 6.015, -4.253], [-2.005, 10.024, -4.253], [-6.015, 6.015, -4.253], [2.005, 8.019, -2.835], [-2.005, 4.01, -2.835], [-2.005, 8.019, -2.835], [-6.015, 4.01, -2.835], [2.005, 4.01, -2.835], [-4.01, 8.019, -1.418], [4.01, 8.019, -1.418], [0.0, 4.01, -1.418], [0.0, 8.019, -1.418], [-4.01, 4.01, -1.418], [-4.01, 10.024, 0.0], [0.0, 2.005, 0.0], [0.0, 6.015, 0.0], [-4.01, 2.005, 0.0], [-4.01, 6.015, 0.0], [-2.005, 6.015, 1.418], [-2.005, 10.024, 1.418], [-6.015, 6.015, 1.418], [2.005, 6.015, 1.418], [-2.005, 2.005, 1.418], [-2.005, 8.019, 2.835], [-6.015, 4.01, 2.835], [2.005, 4.01, 2.835], [2.005, 8.019, 2.835], [-2.005, 4.01, 2.835], [0.0, 4.01, 4.253], [0.0, 8.019, 4.253], [-4.01, 4.01, 4.253], [-4.01, 8.019, 4.253], [0.0, 0.0, 4.253], [-0.025, 6.012, 5.676], [-4.057, 2.005, 5.659], [-3.998, 6.029, 5.698], [-4.05, 9.999, 5.677], [0.078, 2.017, 5.692], [-2.001, 2.035, 6.971], [-2.0, 6.111, 7.121], [-2.062, 10.044, 7.095], [1.952, 5.87, 7.092], [-5.938, 6.027, 7.204], [2.024, 7.983, 8.316], [-1.967, 4.021, 8.459], [-5.959, 3.966, 8.559], [-2.063, 8.104, 8.646], [-5.954, 8.034, 8.763], [0.162, 8.849, 9.689], [-3.94, 3.284, 9.826], [-0.07, 3.144, 9.784], [0.004, 0.393, 9.811], [-4.006, 9.366, 10.347], [1.805, 6.822, 10.664], [-2.043, 4.854, 10.994], [-1.855, 7.801, 11.208], [1.587, 4.168, 11.562], [-4.029, 6.665, 11.704], [0.037, 1.947, 12.118], [-0.224, 6.16, 12.283], [-4.633, 4.256, 12.256], [0.663, 8.762, 12.417], [-1.784, 9.96, 12.496], [3.146, 7.573, 12.631], [-2.231, 3.142, 12.809], [-4.134, 8.95, 13.253], [-5.603, 6.532, 13.756], [-0.062, 4.046, 13.996], [-2.716, 5.595, 13.762], [-6.791, 3.81, 14.081], [-1.316, 7.948, 14.164], [1.401, 6.528, 14.187], [-1.399, 1.31, 14.426], [-4.138, 2.585, 14.437], [0.73, 1.97, 15.598], [-4.718, 4.793, 15.498], [-2.071, 3.504, 15.728], [3.36, 7.104, 15.715], [-2.362, 9.824, 15.65], [0.621, 8.48, 15.782], [2.107, 4.487, 15.467], [-3.558, 7.408, 15.438], [-0.743, 5.921, 15.658], [-5.362, 6.661, 17.018], [-2.81, 5.49, 16.883], [0.08, 3.95, 16.89], [-6.664, 3.965, 16.88], [-4.147, 2.594, 16.965], [-1.35, 1.299, 16.977], [-4.186, 9.158, 17.076], [-1.492, 7.91, 16.927], [1.31, 6.433, 16.936], [0.631, 1.939, 18.489], [-4.724, 4.617, 18.452], [-2.06, 3.304, 18.412], [3.27, 7.267, 18.461], [-2.102, 9.936, 18.468], [0.592, 8.572, 18.478], [1.917, 4.595, 18.593], [-3.382, 7.282, 18.56], [-0.736, 5.927, 18.507], [-5.366, 6.604, 20.273], [-2.748, 5.244, 20.286], [-0.095, 3.918, 20.319], [-6.776, 3.919, 20.255], [-4.097, 2.612, 20.223], [-1.387, 1.259, 20.253], [-4.062, 9.281, 20.306], [-1.384, 7.952, 20.33], [1.259, 6.622, 20.366], [0.789, 1.946, 21.762], [-4.812, 4.599, 21.744], [-2.178, 3.262, 21.857], [3.339, 7.123, 21.931], [-2.1, 9.979, 21.863], [0.601, 8.754, 21.823], [1.994, 4.568, 21.827], [-3.366, 7.264, 21.819], [-0.863, 5.9, 21.886], [-5.301, 6.57, 23.218], [-3.003, 5.281, 23.202], [-0.043, 3.87, 23.028], [-6.7, 3.999, 23.185], [-4.234, 2.783, 23.252], [-1.177, 1.243, 22.914], [-4.038, 9.108, 23.258], [-1.414, 7.975, 23.152], [1.21, 6.596, 23.081]]}, "structure_relaxed_in_r2scan": {"lattice_angstrom": [[4.01, 8.019, 0.0], [-8.019, 4.01, 0.0], [-3.396, 0.913, 38.635]], "species": ["Ti", "Ti", "Ti", "Ti", "Ti", "Ti", "Ti", "Ti", "Ti", "As", "As", "As", "As", "Ti", "Ti", "Ti", "As", "Ti", "Ti", "Ti", "Ga", "Ti", "Ga", "Ga", "Ga", "Ga", "As", "As", "As", "As", "As", "Ga", "Ga", "Ga", "Ga", "Ga", "As", "As", "As", "As", "As", "Ga", "Ga", "Ga", "Ga", "Ga", "As", "As", "As", "As", "As", "Ga", "Ga", "Ga", "Ga", "Ga", "As", "As", "As", "As", "As", "Ga", "Ga", "Ga", "Ga", "Ga", "As", "As", "As", "As", "As", "Ga", "Ga", "Ga", "Ga", "Ga", "As", "As", "As", "As", "As", "Ga", "Ga", "Ga", "Ga", "Ga", "As", "As", "As", "As", "As", "Ga", "Ga", "Ga", "Ga", "Ga", "Ti", "Ti", "Ti", "Ti", "As", "Ti", "As", "Ti", "Ti", "As", "As", "As", "Ti", "Ti", "Ti", "Ti", "Ti", "Ti", "Ti", "Ti", "Ti", "Cu", "Cu", "Cu", "Cu", "Cu", "Cu", "Cu", "Cu", "Cu", "Cu", "Cu", "Cu", "Cu", "Cu", "Cu", "Cu", "Cu", "Cu", "Ti", "Ti", "Ti", "Ti", "Ti", "Ti", "Ti", "Ti", "Ti", "Ti", "Ti", "Ti", "Ti", "Ti", "Ti", "Ti", "Ti", "Ti", "Cu", "Cu", "Cu", "Cu", "Cu", "Cu", "Cu", "Cu", "Cu", "Cu", "Cu", "Cu", "Cu", "Cu", "Cu", "Cu", "Cu", "Cu"], "cartesian_positions_angstrom": [[-3.757, 11.753, -14.271], [-6.692, 6.313, -14.131], [-5.451, 8.912, -14.069], [-2.759, 7.754, -13.986], [-4.089, 5.0, -13.975], [1.26, 9.027, -13.972], [-1.251, 10.363, -13.841], [-1.586, 3.682, -13.576], [-0.035, 6.283, -13.591], [2.4, 7.091, -12.758], [-6.073, 4.372, -12.331], [0.752, 4.016, -12.283], [-2.343, 5.88, -12.25], [-0.407, 1.507, -12.087], [-3.508, 9.754, -12.084], [-4.782, 6.972, -12.016], [-3.171, 2.184, -11.755], [-1.147, 8.288, -11.769], [-3.889, 4.501, -10.748], [1.369, 7.826, -10.652], [2.26, 5.317, -10.477], [-0.565, 5.325, -10.484], [-6.44, 5.987, -9.949], [-2.146, 10.059, -9.911], [-3.451, 7.623, -9.782], [-1.153, 1.96, -9.623], [-0.848, 7.572, -9.282], [-2.049, 4.072, -8.685], [-5.835, 3.973, -8.519], [1.676, 3.946, -8.45], [2.266, 7.927, -8.334], [-4.086, 8.008, -7.36], [0.193, 8.044, -7.075], [-3.917, 4.052, -7.042], [-7.813, 3.983, -6.975], [-0.187, 4.09, -7.002], [-4.002, 2.023, -5.68], [-3.996, 6.094, -5.712], [-3.978, 9.929, -5.708], [-0.0, 2.026, -5.646], [-0.024, 6.074, -5.631], [2.005, 6.015, -4.253], [-2.005, 2.005, -4.253], [-2.005, 6.015, -4.253], [-2.005, 10.024, -4.253], [-6.015, 6.015, -4.253], [2.005, 8.019, -2.835], [-2.005, 4.01, -2.835], [-2.005, 8.019, -2.835], [-6.015, 4.01, -2.835], [2.005, 4.01, -2.835], [-4.01, 8.019, -1.418], [4.01, 8.019, -1.418], [0.0, 4.01, -1.418], [0.0, 8.019, -1.418], [-4.01, 4.01, -1.418], [-4.01, 10.024, 0.0], [0.0, 2.005, 0.0], [0.0, 6.015, 0.0], [-4.01, 2.005, 0.0], [-4.01, 6.015, 0.0], [-2.005, 6.015, 1.418], [-2.005, 10.024, 1.418], [-6.015, 6.015, 1.418], [2.005, 6.015, 1.418], [-2.005, 2.005, 1.418], [-2.005, 8.019, 2.835], [-6.015, 4.01, 2.835], [2.005, 4.01, 2.835], [2.005, 8.019, 2.835], [-2.005, 4.01, 2.835], [0.0, 4.01, 4.253], [0.0, 8.019, 4.253], [-4.01, 4.01, 4.253], [-4.01, 8.019, 4.253], [0.0, 0.0, 4.253], [-0.017, 6.021, 5.675], [-4.049, 2.012, 5.654], [-3.981, 6.034, 5.69], [-4.051, 10.007, 5.663], [0.082, 2.029, 5.682], [-1.994, 2.074, 6.972], [-1.988, 6.13, 7.142], [-2.06, 10.077, 7.077], [1.962, 5.928, 7.104], [-5.925, 6.088, 7.19], [2.082, 8.05, 8.308], [-1.929, 4.04, 8.498], [-5.931, 4.021, 8.492], [-2.078, 8.148, 8.632], [-5.913, 8.079, 8.755], [0.182, 8.863, 9.68], [-3.977, 3.307, 9.842], [0.003, 3.156, 9.804], [0.083, 0.3, 9.863], [-3.987, 9.386, 10.312], [1.831, 6.826, 10.648], [-2.053, 4.826, 11.032], [-1.842, 7.794, 11.17], [1.691, 4.165, 11.6], [-3.965, 6.65, 11.807], [0.084, 1.931, 12.135], [-0.199, 6.097, 12.22], [-4.631, 4.259, 12.341], [0.646, 8.713, 12.429], [-1.796, 9.984, 12.384], [3.129, 7.555, 12.611], [-2.23, 3.074, 12.789], [-4.085, 9.015, 13.326], [-5.577, 6.558, 13.843], [-0.08, 4.027, 13.992], [-2.744, 5.43, 13.913], [-6.808, 3.791, 14.059], [-1.401, 7.914, 14.058], [1.369, 6.504, 14.164], [-1.421, 1.265, 14.414], [-4.171, 2.541, 14.405], [0.676, 1.94, 15.581], [-4.77, 4.715, 15.496], [-2.065, 3.424, 15.703], [3.339, 7.065, 15.686], [-2.343, 9.803, 15.614], [0.552, 8.458, 15.689], [2.094, 4.53, 15.5], [-3.538, 7.393, 15.456], [-0.754, 5.927, 15.632], [-5.387, 6.621, 16.944], [-2.82, 5.406, 16.844], [0.04, 3.938, 16.862], [-6.707, 3.923, 16.871], [-4.136, 2.567, 16.949], [-1.41, 1.231, 16.96], [-4.152, 9.169, 17.057], [-1.494, 7.896, 16.911], [1.278, 6.487, 16.939], [0.612, 1.917, 18.454], [-4.749, 4.604, 18.444], [-2.067, 3.286, 18.418], [3.26, 7.24, 18.485], [-2.104, 9.922, 18.471], [0.566, 8.558, 18.486], [1.911, 4.568, 18.547], [-3.406, 7.253, 18.531], [-0.757, 5.914, 18.5], [-5.4, 6.576, 20.268], [-2.763, 5.24, 20.288], [-0.092, 3.897, 20.289], [-6.766, 3.916, 20.246], [-4.1, 2.6, 20.224], [-1.4, 1.248, 20.231], [-4.079, 9.259, 20.293], [-1.413, 7.931, 20.306], [1.246, 6.588, 20.319], [0.733, 1.922, 21.795], [-4.805, 4.59, 21.802], [-2.156, 3.257, 21.846], [3.306, 7.163, 21.882], [-2.103, 9.948, 21.85], [0.584, 8.677, 21.8], [1.968, 4.547, 21.83], [-3.407, 7.265, 21.856], [-0.822, 5.894, 21.87], [-5.347, 6.563, 23.217], [-2.964, 5.291, 23.202], [-0.043, 3.871, 23.07], [-6.723, 3.95, 23.17], [-4.206, 2.711, 23.21], [-1.231, 1.234, 22.938], [-4.072, 9.162, 23.244], [-1.436, 7.935, 23.138], [1.25, 6.568, 23.097]]}}], "notes_on_the_results": {"notes": ["in cells 1, 2 and 3 the two interfaces together are rich in the semiconductor's anions, as the search could choose among a face's endings and add atoms; a real contact with fewer to draw on could have another barrier", "the chemical potentials given are in the middle of the range that the two crystals allow; the search could add or remove atoms at those, as if from a reservoir, and the interface energy includes what that gained; had the two crystals been their only source, with pure elements left over, the same cells would give about 0.3 J/m², or less if those elements reacted in turn", "in all of its cells the two crystals have mixed, so the interface isn't abrupt: the barrier there is that of the mixed layer found, and not of the contact's own crystal and face, and the interface energy includes the heat of that reaction, as far as this thin cell and short search let it go", "the calculated gap is 0.2 to 0.4 eV narrower than the measured one"]}, "run_times": ["structure search with the learned potential PET-MAD, 4 runs (159 to 204 atoms): 855 to 1,021 s each on 16 vCPUs (AMD EPYC).", "r²SCAN relaxation in our DFT code (204 atoms): 147 s on 60 vCPUs (AMD EPYC).", "r²SCAN single point in our DFT code (204 atoms): 1,135 s on 60 vCPUs (AMD EPYC).", "r²SCAN relaxation in our DFT code, 2 runs (168 to 171 atoms): 295 to 382 s each on 16 vCPUs (AMD EPYC, Intel Xeon).", "r²SCAN single point in our DFT code, 2 runs (168 to 171 atoms): 198 to 242 s each on 60 vCPUs (AMD EPYC)."]}